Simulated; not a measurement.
{"what": "The least recoil energy that knocks ZnF off a surface, as in sputtering and in the ion step of plasma atomic layer etching", "surface": "a rearranged form of amorphous InGaZnO₄ with OH, then modified (added HF: 4 in the cell, or 3.4 per nm²)", "kick": "It's given to the group ZnF, led by its Zn, with ligands that it shared with its neighbours, along the outward normal. All its atoms get the same velocity, whereas a real collision usually hits one. Of a recoil of the Zn alone, only 77% would be the motion of the group as a whole, so its threshold could be quite different.", "series": "Other records change the material, its ending, the modifier, its coverage, the kicked atoms or the angle.", "method": "Born–Oppenheimer molecular dynamics in plane-wave PAW DFT, with r²SCAN in VASP, a cutoff of 400 eV and no dipole correction. It has Γ alone, Gaussian smearing of 0.08 eV, whose free energy it follows, and the PAW files F, Ga_d, H, In_d, O and Zn.", "search": "The kicked atoms are given one common velocity, and the rest start still, at 0 K. Velocity Verlet moves them on VASP's forces, with no thermostat and a time step that keeps each move under about 0.1 Å. As bonds stretch, the electrons are solved again from spin-polarised starts, and a lower state is taken. A trial near the threshold then goes back to about where that state became the lower. The energy that it still gains is added to the outward motion of the kicked atoms and their ligands. A trial ends once the leading atom has turned back, or has come clear, with whatever it carries, by 2.5 Å more than the covalent radii's sum and at least 4 Å, or by 0.8 Å less once it's over the whole slab and pulled by under 0.2 eV/Å. One that does neither in 1.6 ps or 700 steps, or that nears the slab's next image, counts as not leaving. One that is clear counts as leaving if it has energy to spare. That is its kinetic energy along the normal, less the binding that remains and the numerical drift of the total energy, of which a hot molecule, or one with atoms that weren't kicked, is charged only its rise's share. The binding comes from the slab and the fragment calculated apart, each neutral and as it stands. Kicks are tried until one that takes it off and one that doesn't lie within 6%. That assumes that a stronger kick never does less, which can fail where the atom runs into others or can take them with it. Where that seemed likely, a weaker kick was tried too.", "limits": "This is one site and one direction, and counts only the first flight. What leaves is taken to be neutral, and the electrons stay in their lowest state that was found. Their total spin is free to change, which a real flight may be too quick for, and would then cost more. There are no vibrations, which would spread the threshold, and no spin–orbit coupling, which would lower it for a heavy open-shell atom. It isn't the ion energy at which sputtering begins, since an ion passes on only part of its energy, and that has to be turned outwards.", "check_against_measurements": "Three thresholds in r²SCAN were checked against electron-beam damage. A threshold's largest part is the energy to free an atom, which was checked by 24 elements' cohesive energies, without zero-point or spin–orbit terms. In r²SCAN those are a mean of 0.36 eV (6%) off, and the differences between elements 0.51 eV (25%), of which 94% have the right sign. The three thresholds meet the marks that were set beforehand, and those differences miss theirs, of 20%. Neither check has a surface of this sort, so it's unchecked.", "slab": "Ga₁₂In₁₂Zn₁₂F₄H₁₈O₅₅, over 116 Å². The slab was cut from a glass that the learned potential PET-MAD-S 1.6 quenched from the melt, and that r²SCAN+rVV10 relaxed to zero stress. Its lower part is held, and carries three split water molecules. That potential placed the water, and annealed the slab, and r²SCAN+rVV10 then chose among several forms. This is one patch of 1.2 nm² of one glass, whose sites differ from each other and from other patches'. All that, and any count in its name, describes the surface as it was first made. A further search with nothing added, on learned potentials and then in DFT, found a rearranged form, which is the start here. Its energy against the first, in eV a cell, is -0.44 in r²SCAN+rVV10, -0.20 in RPBE and -0.43 in rev-vdW-DF2. Back bonds broken: 3 Ga–O, 2 In–O and 1 Zn–O. New ones: 2 In–O, 1 Ga–O and 1 Zn–O. A real surface needn't have this form. The modified layer is the lowest, in r²SCAN+rVV10 in our DFT code, of those that learned potentials proposed after 5,811 trial structures. A plasma leaves a layer that is less ordered, and often thicker. Its lattice is r²SCAN+rVV10's, from our DFT code. Its free atoms were relaxed in r²SCAN in VASP, to a largest force of 0.04 eV/Å.", "threshold_in_r²SCAN": {"eV": 8.47, "between_eV": [8.462, 8.927], "found": "where the spare energy vanishes, by interpolation", "the_Zn_leaves_just_above_it_as": "ZnF(OH)"}, "the_kicked_atoms": {"about": "In r²SCAN, before the kick. Bonds are judged by distance, up to 1.25 times the covalent radii's sum, but none is counted between a compound's cations, and only one for an H on a non-metal. Bader's charges scatter by about 0.1 e between like atoms.", "kicked_mass_Da": 84.4, "depth_of_the_Zn_under_the_highest_atom_Å": 1.29, "bonds_to_the_rest_Å": {"Zn–O": [1.91, 1.94, 2.0], "F–Zn": [2.14]}, "bonds_within_the_group_Å": {"Zn–F": [1.94]}, "Bader_charges_e": {"the_kicked_Zn": 1.34, "the_whole_group": 0.57, "mean_of_the_atoms_that_hold_it": {"O": -1.3, "Zn": 1.36}}, "the_slab's_gap_on_these_k_points_eV": 2.04}, "frozen_removal_energy": {"about": "The energy to take the kicked atoms far away with every atom frozen, theirs and the slab's, as single points on the r²SCAN structure. The slab and the free atoms are each neutral, and each the lowest that a few starting spins led to. The other methods start from r²SCAN's electronic states, and only rVV10 has long-range dispersion. Nothing relaxes, so it's more than a desorption energy.", "eV": {"r²SCAN": 7.8, "r²SCAN+rVV10": 8.08, "PBEsol": 7.52, "RPBE": 5.82, "HSE06": 7.8}, "the_methods": "agree that it costs energy", "spread_eV": 2.26, "spread_%_of_r²SCAN's": 28.9, "moments_in_r²SCAN_μB": {"free ZnF": 1, "the slab that is left": 1.0}}, "trials_in_r²SCAN": [{"kick_eV": 8.462, "outcome": "ZnF(OH) comes clear, but would fall back", "after_fs": 219, "steps_calculated": 150, "highest_rise_of_the_group's_centre_Å": 4.24, "binding_that_remains_eV": 0.19, "spare_eV": 0.0, "drift_of_the_total_energy_%_of_the_kick": 4.1}, {"kick_eV": 8.927, "outcome": "ZnF(OH) leaves", "after_fs": 211, "steps_calculated": 143, "highest_rise_of_the_group's_centre_Å": 4.55, "binding_that_remains_eV": 0.17, "drift_of_the_total_energy_%_of_the_kick": 3.8}, {"kick_eV": 10.21, "outcome": "ZnF(OH) leaves", "after_fs": 184, "steps_calculated": 123, "highest_rise_of_the_group's_centre_Å": 4.97, "binding_that_remains_eV": 0.09, "spare_eV": 1.18, "drift_of_the_total_energy_%_of_the_kick": 3.5}, {"kick_eV": 11.22, "outcome": "ZnF(OH) leaves", "after_fs": 170, "steps_calculated": 114, "highest_rise_of_the_group's_centre_Å": 5.12, "kinetic_energy_along_the_normal_eV": 1.99, "binding_that_remains_eV": 0.03, "spare_eV": 1.8, "drift_of_the_total_energy_%_of_the_kick": 2.8}], "the_slowest_flight_that_left": {"about": "In r²SCAN, after the kick of 8.927 eV. The rise, the kinetic energy and the pull are along the normal, for the centre of mass of the kicked atoms with any ligands that hung on them, less any that have broken away. Their moment is that within the PAW spheres, which hold only part of it.", "columns": ["fs", "rise_Å", "kinetic_energy_eV", "the_cell's_potential_energy_eV", "pull_back_eV_per_Å", "moment_μB"], "rows": [[11.8, 0.53, 8.26, 0.6, 1.92, 0.0], [23.8, 1.03, 7.32, 1.29, 2.09, 0.0], [35.8, 1.5, 6.24, 2.19, 2.55, 0.0], [50.8, 2.04, 4.71, 3.54, 3.08, 0.0], [67.3, 2.53, 3.15, 4.5, 3.27, 0.0], [88.3, 3.02, 1.71, 4.98, 2.86, 0.0], [119.8, 3.52, 1.01, 5.4, -2.06, 0.0], [154.3, 4.01, 0.45, 6.09, 2.4, 0.0], [203.78, 4.5, 0.26, 5.75, 2.57, 0.0]], "hardest_pull_eV_per_Å": 3.3, "at_a_rise_of_Å": 2.4, "as_ZnF(OH)_comes_clear": {"angle_from_the_normal_deg": 28, "kinetic_energy_of_its_sideways_motion_eV": 0.16, "kinetic_energy_of_its_rotation_and_vibration_eV": 1.33, "kinetic_energy_of_the_slab_eV": 1.51, "largest_move_of_an_atom_of_the_slab_Å": 1.07}}, "tests_of_the_method": {"The frozen removal energy in r²SCAN on a shifted 2×2 mesh": {"eV": 7.81, "difference_eV": 0.01, "difference_%": 0.1}}, "structure": {"about": "In Å, with atoms counted from 0.", "cell": [[10.829, 0.0, 0.0], [0.318, 10.751, 0.0], [0.0, 0.0, 25.8]], "symbols": ["O", "O", "Zn", "Zn", "O", "In", "In", "O", "O", "O", "Zn", "O", "O", "In", "Ga", "Ga", "O", "O", "O", "O", "O", "Zn", "O", "In", "In", "O", "O", "O", "O", "In", "O", "In", "Zn", "O", "Ga", "Zn", "In", "O", "Zn", "O", "O", "H", "H", "O", "H", "H", "O", "H", "H", "In", "O", "O", "O", "O", "Ga", "O", "O", "Zn", "O", "O", "Ga", "O", "O", "O", "Ga", "Ga", "In", "Zn", "Zn", "In", "In", "Ga", "O", "O", "O", "Ga", "O", "O", "Zn", "Zn", "O", "O", "O", "O", "Ga", "Ga", "Ga", "O", "O", "O", "O", "O", "O", "O", "O", "O", "O", "H", "H", "H", "H", "F", "H", "H", "H", "H", "H", "H", "F", "H", "F", "F", "H"], "positions": [[8.868, 9.608, 3.05], [4.489, 2.702, 5.114], [3.717, 7.121, 3.902], [6.086, 3.032, 4.03], [6.423, 4.947, 3.963], [3.377, 4.463, 5.578], [2.622, 1.39, 5.402], [1.716, 3.176, 5.243], [3.888, 10.652, 4.162], [0.259, 7.92, 5.051], [0.766, 6.134, 4.088], [2.601, 5.678, 4.016], [10.501, 5.272, 5.447], [7.698, 0.346, 4.124], [4.83, 9.322, 5.173], [9.493, 8.29, 4.071], [5.386, 7.717, 4.442], [3.435, 8.628, 6.243], [8.09, 4.944, 6.619], [6.345, 10.305, 5.376], [8.415, 7.617, 5.45], [1.709, 9.127, 5.236], [9.246, 10.39, 5.787], [6.727, 6.307, 5.645], [10.23, 7.105, 6.838], [7.258, 2.042, 5.269], [2.184, 5.177, 7.183], [3.678, 0.929, 7.12], [9.913, 2.411, 6.734], [0.573, 3.853, 6.89], [4.987, 5.459, 6.582], [7.68, 9.351, 6.783], [4.381, 7.154, 7.381], [0.994, 0.127, 5.881], [10.218, 0.599, 6.681], [8.079, 2.971, 6.749], [5.629, 1.426, 6.6], [6.286, 7.765, 7.385], [2.419, 8.978, 7.968], [6.467, 2.804, 7.964], [10.09, 6.826, 2.95], [9.985, 6.903, 2.0], [9.552, 5.044, 5.396], [6.706, 1.677, 2.732], [6.159, 1.301, 2.038], [6.772, 5.285, 3.134], [2.513, 8.651, 3.381], [1.832, 8.44, 2.737], [3.297, 10.146, 3.561], [2.34, 5.521, 9.223], [0.589, 8.501, 7.82], [3.338, 7.475, 8.925], [10.412, 5.449, 8.202], [7.139, 5.741, 9.199], [10.31, 9.28, 9.122], [8.814, 8.324, 8.365], [6.55, 0.101, 8.131], [5.778, 4.653, 8.209], [2.855, 10.255, 9.448], [1.38, 2.203, 8.172], [2.813, 1.207, 8.731], [9.932, 0.276, 8.503], [3.472, 2.163, 10.187], [8.742, 3.072, 9.383], [8.785, 4.933, 8.881], [7.23, 7.591, 9.243], [7.042, 1.715, 9.697], [4.193, 8.763, 10.111], [9.366, 0.806, 12.113], [1.915, 2.671, 11.767], [10.57, 2.13, 9.424], [4.898, 4.292, 11.116], [7.998, 7.963, 11.053], [0.278, 1.305, 11.243], [10.311, 6.701, 12.749], [8.044, 4.023, 11.719], [8.029, 0.242, 10.809], [1.056, 4.027, 10.348], [10.804, 8.542, 12.595], [1.778, 10.365, 11.254], [6.474, 3.327, 11.07], [6.085, 9.019, 9.775], [9.218, 5.188, 10.852], [11.172, 9.068, 10.703], [8.506, 6.907, 12.473], [7.109, 9.672, 11.249], [0.155, 5.371, 11.505], [7.544, 5.367, 12.973], [9.58, -0.665, 13.334], [3.656, 3.749, 12.428], [1.42, 6.573, 10.796], [8.961, 2.7, 12.645], [14.955, 8.619, 12.033], [0.568, 4.057, 12.92], [2.51, 0.802, 12.505], [4.289, 4.781, 9.499], [6.252, 9.724, 12.868], [-2.032, -0.966, 13.818], [6.577, 5.574, 12.86], [4.911, 9.059, 12.512], [4.146, 1.552, 10.587], [5.42, 0.683, 10.68], [6.034, -0.539, 8.729], [9.818, 3.09, 12.922], [0.657, 4.441, 13.803], [14.101, 8.678, 12.536], [3.582, 4.471, 13.068], [3.441, 0.639, 12.706], [12.664, 9.008, 12.909], [1.116, 7.51, 10.656], [8.049, 8.02, 13.88], [5.254, 5.818, 12.093], [6.737, 9.123, 13.469]], "held_atoms": [0, 1, 2, 3, 4, 5, 6, 7, 8, 9, 10, 11, 12, 13, 14, 15, 16, 17, 18, 19, 20, 21, 22, 23, 24, 25, 26, 27, 28, 29, 30, 31, 32, 33, 34, 35, 36, 37, 38, 39, 40, 41, 42, 43, 44, 45, 46, 47, 48], "kicked_atoms": [78, 108], "direction_of_the_kick": [0, 0, 1], "moves_of_over_0.2_Å_by_the_end_of_the_trial_at_8.927_eV": {"Ga 64": [0.14, 0.01, 0.23], "In 66": [0.04, 0.13, 0.2], "In 69": [0.08, -0.14, 0.13], "O 74": [0.01, -0.25, 0.26], "Ga 75": [0.03, 0.12, 0.36], "O 76": [-0.17, 0.03, 0.36], "O 77": [0.07, -0.01, 0.2], "Zn 78": [-0.33, 0.18, 4.46], "O 80": [0.09, 0.1, 0.24], "O 82": [0.14, -0.28, 0.16], "O 83": [-0.25, 0.13, 0.2], "Ga 84": [0.13, 0.22, 0.14], "Ga 85": [-0.1, -0.1, 0.18], "Ga 86": [0.09, -0.12, 0.24], "O 87": [-0.05, 0.29, 0.01], "O 88": [1.45, -0.27, 2.43], "O 89": [0.16, -0.2, 0.11], "O 90": [0.08, -0.03, 0.22], "O 91": [-0.02, 0.02, 0.27], "O 92": [-0.5, 0.04, 0.02], "O 93": [0.19, -0.2, 0.22], "O 94": [-0.13, -0.27, 0.1], "O 96": [-0.36, -0.25, 0.07], "H 97": [2.68, -0.47, 1.24], "H 98": [-0.05, 0.25, -0.03], "H 99": [-0.36, -0.17, 0.05], "H 103": [0.01, -0.03, 0.26], "H 104": [0.19, -0.15, 0.19], "H 105": [0.29, -0.98, -0.32], "H 106": [0.13, -0.28, 0.19], "H 107": [-0.19, -0.36, 0.23], "F 108": [-3.66, -1.22, 4.86], "H 109": [-0.04, -0.07, 0.34], "F 110": [0.27, 0.46, -0.1], "F 111": [-0.16, 0.09, 0.1], "H 112": [-0.28, -0.11, 0.11]}}, "run_times": ["r²SCAN relaxation in VASP (113 atoms): 772 s on 32 vCPUs (AMD EPYC).", "single point in VASP (r²SCAN), 8 runs (109 to 113 atoms): 143 to 1,717 s each on 32 vCPUs (AMD EPYC).", "single points of a free atom or molecule in VASP, in several spin states (r²SCAN), 5 runs (2 to 4 atoms): 64 to 86 s each on 16 vCPUs (AMD EPYC, Intel Xeon).", "a leg of a r²SCAN trajectory in VASP, 10 runs (113 atoms): 245 to 4,926 s each on 32 vCPUs (AMD EPYC, Intel Xeon).", "single points in VASP (r²SCAN, r²SCAN+rVV10, PBEsol, RPBE), 2 runs (111 to 113 atoms): 320 to 1,018 s each on 32 vCPUs (AMD EPYC).", "single points of a free atom or molecule in VASP, in several spin states (r²SCAN, r²SCAN+rVV10, PBEsol, RPBE) (2 atoms): 79 s on 16 vCPUs (Intel Xeon).", "r²SCAN single point in VASP, with Bader's charges by critic2 (113 atoms): 152 s on 32 vCPUs (AMD EPYC).", "single points in VASP (r²SCAN, HSE06), 2 runs (111 to 113 atoms): 713 to 2,811 s each on 32 vCPUs (AMD EPYC).", "single points of a free atom or molecule in VASP, in several spin states (r²SCAN, HSE06) (2 atoms): 89 s on 16 vCPUs (Intel Xeon)."]}